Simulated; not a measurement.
{"film": "W", "face": "W(110)", "precursor": "W(C6H6)2", "co_reactants": ["NH3", "H2"], "abbreviations": {"C6H6": "benzene, C6H6"}, "about": "A calculated cycle of thermal atomic layer deposition (ALD), in growth on one face of the film itself, so it says nothing of nucleation on another material. Its values are calculated, and use a measurement only where they say so. The precursor and the process may never have been tried, and volatility wasn't calculated. * marks an adsorbed species, (g) a gas and (s) a solid. Formulas show which atoms are joined, and no multiple bonds.", "caveat": "In rev-vdW-DF2's tests of this slab with Cl, CO and an adatom, a finer k-mesh than the energies' moved an energy of adsorption by up to 0.04 eV (2.1%), a wider cell (where the site was the same) by 0.010 eV (0.5%), and more held layers by 0.02 eV (0.8%), where the percentages are of those energies' mean size.", "series": ["Thermal ALD on W(110) with NH3 and then H2, in which the metal's precursor changes", "Thermal ALD on W(110) from W(C6H6)2, in which the co-reactant changes", "Thermal ALD from W(C6H6)2 and NH3 and then H2, in which the film or its face changes"], "conditions": "W(C6H6)2 at 10 Pa for 2 s, then NH3 at 100 Pa for 10 s, then H2 at 100 Pa for 10 s, each followed by 5 s in vacuum.", "method": {"slab": "The slab was cut from the crystal at rev-vdW-DF2's lattice (a = 3.172 Å), and is 6.7 Å thick, with its lowest 50% of atoms held.", "dft": "Plane-wave PAW DFT in our DFT code. Each adsorbed fragment and each step was calculated alone on a slab about 11 to 14 Å wide. Learned potentials proposed poses and paths, and rev-vdW-DF2 gave the structures and the adsorbates' harmonic vibrations. r²SCAN+rVV10, optB88-vdW and RPBE are single points on those. optB88-vdW is close kin to rev-vdW-DF2, so their agreement shows little. RPBE has no dispersion, and can leave a molecule unbound on those structures, which acts as a false barrier to its landing, so its kinetics means little for bulky precursors.", "network": "The steps were listed by rule: the loss of each ligand, the scissions of small fragments, chosen transfers of H and of ligands, and the ways to volatile products. A step outside that list may be faster. A metal complex or silane that any of our cycles doses is taken only in the pose in which it lands, even where a step makes it on the face. Some have a form that is lower by 0.2 to about 2 eV, so such a step can be far too slow. A larger ligand breaks down only by the one or two routes that a rough search with the learned potential PET-MAD found easiest, and takes H in one order. That choice matters: for one Ru precursor, adding other cycles' carbon fragments cut the growth 7 to 600 times, and the precursor's own deposition thousands of times.", "rates": "Harmonic transition-state theory, on the adsorbates' own modes less a saddle's lowest, with those under 50 cm⁻¹ raised to that, and ideal gases with their full entropy. There's no tunnelling, and equivalent paths count once. Diffusion and a molecule's landing in its adsorbed state are assumed to have no barrier. An atom joins or leaves a solid, with no barrier, as a bare adatom. On a flat face a lone one usually lies well above the solid, so the last ligand may leave more easily at a real step or island. A metal atom can also do so with one of the face's O, as at a kink, and in a further run with one halogen. Either can give etching, which may or may not be real. Where DFT's layers of a compound film's own elements, or of Al or Zn, gather into islands, atoms also pass straight between those and the solids, which can speed etching as well as growth, though a step's values are a lone adatom's. Other atoms first have to leave theirs.", "simulation": "Our own mean-field rate equations, with 15 sites a nm² and nothing fitted to measurements, ran from the clean face for up to 100 cycles. Residues can go on building up for thousands, so even a growth that isn't marked as still changing may later fall, or stop. By-products never return, one with a metal, Si or B but no C or H leaves no faster than its vapour pressure in that functional allows (where it isn't also a reactant, and the calculated solids and 100 Pa of O2 can make it up; RPBE's is often many powers of ten above the others', and can give false etching), and the face keeps its structure. In a cycle, residues stay on top and block the face, and a solid that their chemical potentials favour is only noted. The precursor was also run by itself, on the steps that all its cycles on this face share, and once more with its metal's carbides, nitrides, oxides and phosphides free to grow and one atomic layer of the film within reach. Any carbon of its own can also become graphite, with no barrier, in a third such run, and in no other. In those three its own O, and its N except on a nitride, are crowded as its other fragments are. No other solid has a surface of its own, so the model can miss the growth of an oxide that ends a real window. The cycles ended sooner only where they repeated exactly, or were very slow to integrate. Any others are marked as still changing if their deposit varied by over 5% plus 0.005 atoms a nm² in the last 30, unless they swing. A swing's mean can depend on the time steps. Bare foreign adatoms that are under 1e-20 a site name no solid, unless the face also holds islands of them, or bare carbon chains.", "crowding": "A fragment's binding weakens as in DFT's layers of it, or of one with the same two or more atoms other than H, and steeply beyond the densest, which a small cell can make too sharp for a large ligand. Any other, and NH3, is raised by the layer's spreading pressure times its van der Waals footprint, and if it's volatile by at most its binding. Any attraction in DFT's layers is left out, unless single atoms gather into islands. A gas with a calculated vapour pressure counts as volatile above 1e-4 Pa, a sharp switch that can itself start or stop the growth. Only this cycle's own layers lend their curves, so another cycle on this face may crowd the same fragment differently. A molecule that may lie on top of the layer takes almost no room, so one that evaporates slowly can pile up past a layer. A metal complex's saddle is raised as its reactants are, and any other by the mean of its two sides. There are no hydrogen bonds between unlike species, so NH3 and H2O are hindered too much. In 5678 of our rev-vdW-DF2 calculations of a fragment or a saddle in a layer of another, made after this rule was chosen, the mean rise was 0.52 eV, and 0.80 eV by this rule, whose mean error was 0.50 eV (77% of the rises' mean size). 40% of those layers were of O, CO, Cl or F, and 75% on pure metals. A full layer can jam, since a step's products need their whole size in it, which can give a false lack of growth. Growth can be very sensitive to those sizes: making one residue 7% smaller cut one cycle's a hundredfold, and giving fragments that differ only in H their own sizes, in place of one, moved some onsets by over 200 K, in several functionals alike. The model also assumes that H crowds only H, that bare metal atoms crowd only each other, that a co-reactant's own O, N, halogen, Si, B, Al or Zn species crowd only each other (but for O beside a halide or oxide precursor), and that all the rest crowd each other. In DFT's layers those groups do crowd each other. The assumption stands in for a real layer's defects and for reactions on top of it, so the groups' amounts can add up to more than a real face holds. One further run has a single group. Where a layer was calculated in two cells, and its lone fragment binds more strongly in the wider one than in the narrower, that gain is left out, as is any smaller repulsion."}, "checks_against_measurements": ["This model missed our pass mark against published processes (70% of each outcome right, and temperatures within 50 K, better than guessing their median and 75% in order). So did an earlier version, whose cases guided its changes. It ran at its own doses, on flat faces, and is fitted to no case, but wasn't built blind to any. Growth counted, self-limited or not, at any temperature that the paper tried, unless one foreign solid stayed favoured. The figures are rev-vdW-DF2's. Its new cases are too few for a pass. Of 6 processes that grew the metal, it grew it in 3, but all of those are just old cases with one more dose. In 6 that grew an oxide or a nitride, it grew no metal, but nothing else either. For 7 precursors, its temperatures of decomposition were a mean 219 K from the published ones (42% of the absolute temperature; +162 K with its sign), or 120 K (23%; +40 K) if their carbon can become graphite, against 85 K for guessing their median. Many of the published ones are only upper bounds, and one is disputed. On the old cases, which are no test of the changes, it grew the metal in 19 of the 24 that did (RPBE in 4, and rev-vdW-DF2 in 2 if every adsorbate crowds every other), and wrongly in 3 of the 11 that didn't. It was off by 78 K (16%; +58 K) in 18 lowest reported temperatures of growth, against 47 K for guessing, and by 267 K (50%; +255 K) in 8 of decomposition, or 126 K (24%; +37 K) with graphite, against 86 K. Temperatures outside 50 to 650 °C count as those ends, and without graphite 9 of the 15 precursors didn't decompose below 650 °C. Most of the processes that grew the metal burn the ligands of Ru, Rh or Ir, and none confirms the model's growth from a chloride, or of a silicide or an aluminide.", "The model also missed our pass mark on published processes for Co, Cu, Ni, Pt, W and four nitrides, with no silicide or aluminide among them. They were listed beforehand, but the model was then changed after runs on closely related cycles, and a few weren't calculated. In rev-vdW-DF2 it grew the metal in 13 of 15 that did (7 if every adsorbate crowds every other, and 4 in RPBE), though two of those were only a Cu precursor's own decomposition. The count stayed at 13 until more of nitrogen's steps were added, which made it 14, but that came after these results had been seen, so the gain is no test. It grew the metal in just 2 of 12 more that had been set aside as poorer tests. It grew a conducting nitride in 2 of 10 that did, and only from 450 °C. Of 28 that gave an oxide, another nitride or nothing, it wrongly grew the conductor in 11 (4 with that crowding), and nothing in 14. With O₂ or O₃ as the only co-reactant, all 12 processes of Co, Cu, Ni and W really gave oxides, but it gave the metal in 7. It was off by a mean 122 K (23% of the absolute temperature; +89 K with its sign) in 11 lowest reported temperatures of growth, most of all on the nitrides, against 79 K for guessing their median. In 11 temperatures of decomposition, many only bounds and none on Cu or Ni, it was off by 264 K (51%; +264 K), or 135 K (26%; +84 K) with graphite, against 66 K. Those figures count as 650 °C the 2 that didn't grow below that, and the 7 that didn't decompose (1 with graphite).", "Against the tabulated enthalpies of 26 whole reactions of 12 precursors (halides, carbonyls and RuO₄), for each molecule of precursor, the mean absolute error was 1.57 eV (47% of the mean size) in rev-vdW-DF2, 1.59 (47%) in r²SCAN+rVV10, 1.94 (57%) in optB88-vdW and 1.76 (52%) in RPBE. Every one was too far uphill in every method, so the methods' spread doesn't show this error. VASP repeated three of them in all but RPBE, and was a further 0.05 to 0.36 eV uphill (2% to 13% of the error). In rev-vdW-DF2, 93 differences between them of over 0.3 eV (5.1 on average) were 15% off, and 95% had the right sign. So rev-vdW-DF2 missed our pass mark (0.5 eV and 15%). For 3 that burn two precursors' ligands, the mean absolute error was 5.53 eV (8.9% of the mean size) in rev-vdW-DF2, 4.46 (7.1%) in r²SCAN+rVV10, 5.67 (9.1%) in optB88-vdW and 4.88 (7.8%) in RPBE. So rev-vdW-DF2 missed our pass mark (the same).", "Against 15 barriers of small molecules on Ru, Rh, Ir and NiAl, derived from measurements (three are those of functionals that match molecular beams, one of them RPBE), the mean absolute error was 0.41 eV (46% of the mean size) in rev-vdW-DF2, 0.50 (55%) in r²SCAN+rVV10, 0.35 (39%) in optB88-vdW and 0.16 (18%) in RPBE. On average rev-vdW-DF2 put the 7 from the gas 0.56 eV (77%) too low, the 5 splittings on the surface 0.29 eV (31%) too low and the 3 recombinations 0.28 eV (22%) too high. In rev-vdW-DF2, 29 differences between them of over 0.2 eV (0.87 on average) were 58% off, and 86% had the right sign. So rev-vdW-DF2 missed our pass mark (0.2 eV and 25%, with differences under 50% off and 85% right in sign). RPBE met it. Trends between faces are barely tested. No measured case had a halogen, a precursor or a large ligand, or was on Mo or a silicide.", "Against 9 binding energies of H, O and small molecules on Ru, Rh and Ir, derived from measurements, the mean absolute error was 0.33 eV (29% of the mean size) in rev-vdW-DF2, 0.49 (43%) in r²SCAN+rVV10, 0.33 (29%) in optB88-vdW and 0.29 (25%) in RPBE. In rev-vdW-DF2, all of them were too strong. RPBE's error is mostly that of NH₃ and two alkanes, which it binds too weakly or not at all. In rev-vdW-DF2, 7 differences between them of over 0.2 eV (0.61 on average) were 25% off, and 100% had the right sign. So rev-vdW-DF2 missed our pass mark (0.2 eV and 25%, with differences under 50% off and 85% right in sign). Trends between faces are barely tested. No measured case had a halogen, a precursor or a large ligand, or was on Mo or a compound."], "this_network": {"fragments": 56, "steps": {"with a saddle": 74, "with an estimated top": 2}, "layers": 12}, "how_steps_are_given": "Each functional's list is the reaction energy and the barrier (electronic, in eV), and log10 of the rate constant per second at 200, 300 and 400 °C. All are for the bare face, and count from reactants that lie apart, so crowding changes them. A rate is the constant times each reactant's coverage, and a landing's is for one site at its dose's pressure. The bonds and the prefactor are rev-vdW-DF2's, and the prefactor goes with the electronic barrier at 300 °C. The lists of fastest steps rank only scissions, chosen transfers and desorption, and not additions or most other reverse steps, which may be faster.", "cycle": {"simulation": "rev-vdW-DF2's at 400 °C", "outcome": "no growth of W, with solid WC favoured", "route": "A closed route for one unit of film, which doesn't run at any useful rate. It's pieced together from the commonest steps in any of that simulation's cycles, with a preference for taking up a co-reactant and for ordinary by-products. On balance this route takes up no H2.", "net": {"reaction": "W(C6H6)2(g) + 3 NH3(g) → W(s) + 9/2 C2H4(g) + 3 HCN(g)", "electronic energy, and free energy at 200, 300 and 400 °C with each gas at 1 bar, in eV": {"rev-vdW-DF2": [5.01, 1.42, 0.76, 0.11], "r²SCAN+rVV10": [5.41, 1.82, 1.16, 0.51], "optB88-vdW": [4.55, 0.96, 0.3, -0.36], "RPBE": [3.64, 0.05, -0.61, -1.26]}, "agreement": "The functionals disagree on the sign at 300 °C, where they differ by up to 1.77 eV, or 250% of its mean size.", "by_other_methods": {"about": "Enthalpy at 298 K, partly from measurement. The gases and the solid's free atoms are in each method, in Gaussians, with rev-vdW-DF2's vibrations. The atoms condense by their elements' measured enthalpies of sublimation (CRC Handbook, 2000), and a compound forms from its elements in rev-vdW-DF2. It has no spin–orbit coupling, whose lowering of a heavy atom would put deposition further downhill. No rate or simulation uses it. Against the tabulated enthalpies of 12 reductions of gaseous halides and oxides by H₂, the mean absolute error was 0.46 eV (20% of the mean size) in ωB97M-V, 0.55 (23%) in ωB97M(2) and 0.35 (15%) in CCSD(T). So ωB97M-V missed our pass mark (0.5 eV and 15%). On the 26 reactions by which the slabs' methods were checked, the mean absolute error was 0.72 eV (21% of the mean size) in ωB97M-V, 0.85 (25%) in ωB97M(2) and 0.32 (9.4%) in CCSD(T). On the 3 that burn ligands, the mean absolute error was 1.68 eV (2.7% of the mean size) in ωB97M-V, 1.68 (2.7%) in ωB97M(2) and 0.32 (2.1%) in CCSD(T) (on the 1 that gave a value). No scored case had Rh or Ir.", "enthalpy_at_25_°C_eV": {"CCSD(T)": 3.88, "ωB97M-V": 3.72, "ωB97M(2)": 4.72}}}, "doses": [{"dose": "W(C6H6)2", "sum": "W(C6H6)2(g) → W(s) + 6 H2(g) + 6 C2*", "steps": [{"step": "W(C6H6)2(g) → W(C6H6)2*", "rev-vdW-DF2": [-1.89, 0.0, 3.6, 3.6, 3.6], "r²SCAN+rVV10": [-2.2, 0.0, 3.6, 3.6, 3.6], "optB88-vdW": [-1.69, 0.0, 3.6, 3.6, 3.6], "RPBE": [-0.03, 0.0, 1.2, 1.1, 1.2]}, {"step": "W(C6H6)2* → W(cyclo[CCHCHCHCHCH])(C6H6)* + H*", "rev-vdW-DF2": [-4.67, 0.62, 7.3, 8.2, 8.9], "r²SCAN+rVV10": [-5.17, 0.58, 7.7, 8.6, 9.2], "optB88-vdW": [-4.54, 0.68, 6.7, 7.7, 8.4], "RPBE": [-3.76, 0.66, 7.0, 7.9, 8.6], "bonds_at_the_saddle": "C–H 1.58 Å", "log10_prefactor": 13.7}, {"step": "W(cyclo[CCHCHCHCHCH])(C6H6)* → W(C6H6)* + cyclo[CCHCHCHCHCH]*", "rev-vdW-DF2": [0.29, 0.99, 2.4, 4.4, 5.8], "r²SCAN+rVV10": [0.24, 1.16, 0.7, 3.0, 4.6], "optB88-vdW": [0.33, 0.84, 4.1, 5.8, 7.0], "RPBE": [0.33, 0.49, 7.8, 8.9, 9.6], "bonds_at_the_saddle": "W–C 3.14 Å", "log10_prefactor": 13.2}, {"step": "W(C6H6)* → W* + C6H6*", "rev-vdW-DF2": [-0.04, 0.43, 8.0, 8.9, 9.5], "r²SCAN+rVV10": [-0.08, 0.52, 6.9, 8.0, 8.8], "optB88-vdW": [-0.1, 0.33, 9.0, 9.7, 10.2], "RPBE": [-0.19, 0.36, 8.7, 9.5, 10.0], "bonds_at_the_saddle": "W–C 3.37 Å", "log10_prefactor": 12.6}, {"step": "C6H6* → cyclo[CCHCHCHCHCH]* + H*", "rev-vdW-DF2": [-0.04, 0.84, 5.8, 7.1, 8.1], "r²SCAN+rVV10": [-0.09, 5.1, 6.5, 7.6], "optB88-vdW": [-0.04, 0.87, 5.5, 6.9, 7.9], "RPBE": [-0.03, 0.89, 5.3, 6.7, 7.7], "bonds_at_the_saddle": "C–H 1.68 Å", "log10_prefactor": 14.5}, {"step": "cyclo[CCHCHCHCHCH]* → CHCHCHCHCCH*", "times": "2", "rev-vdW-DF2": [-1.36, 0.68, 6.4, 7.5, 8.3], "r²SCAN+rVV10": [-1.63, 0.62, 7.0, 8.0, 8.8], "optB88-vdW": [-1.19, 0.76, 5.5, 6.8, 7.7], "RPBE": [-1.3, 0.73, 5.8, 7.0, 7.9], "bonds_at_the_saddle": "C–C 1.99 Å", "log10_prefactor": 13.5}, {"step": "CHCHCHCHCCH* → CHCCHCHCCH* + H*", "times": "2", "rev-vdW-DF2": [-1.1, 0.47, 8.9, 9.7, 10.2], "r²SCAN+rVV10": [-1.24, 0.48, 8.9, 9.7, 10.2], "optB88-vdW": [-1.13, 0.5, 8.7, 9.5, 10.0], "RPBE": [-1.23, 0.54, 8.2, 9.1, 9.8], "bonds_at_the_saddle": "C–H 1.46 Å", "log10_prefactor": 13.9}, {"step": "CHCCHCHCCH* → CHCCHCHC* + CH*", "times": "2", "rev-vdW-DF2": [-0.09, 1.0, 3.0, 4.8, 6.1], "r²SCAN+rVV10": [-0.24, 0.99, 3.1, 4.9, 6.2], "optB88-vdW": [-0.05, 1.05, 2.4, 4.3, 5.7], "RPBE": [-0.01, 1.13, 1.5, 3.6, 5.0], "bonds_at_the_saddle": "C–C 2.05 Å", "log10_prefactor": 13.6}, {"step": "CHCCHCHC* → CCHCHC* + CH*", "times": "2", "rev-vdW-DF2": [-0.34, 0.93, 4.2, 5.8, 7.0], "r²SCAN+rVV10": [-0.53, 0.94, 4.1, 5.8, 6.9], "optB88-vdW": [-0.33, 0.95, 4.0, 5.7, 6.9], "RPBE": [-0.42, 0.95, 4.0, 5.7, 6.9], "bonds_at_the_saddle": "C–C 2.03 Å", "log10_prefactor": 14.0}, {"step": "CCHCHC* → CCHCC* + H*", "times": "2", "rev-vdW-DF2": [-0.03, 0.98, 3.6, 5.2, 6.4], "r²SCAN+rVV10": [-0.11, 1.03, 3.1, 4.8, 6.0], "optB88-vdW": [0.05, 1.07, 2.7, 4.5, 5.7], "RPBE": [0.05, 1.08, 2.6, 4.4, 5.6], "bonds_at_the_saddle": "C–H 1.41 Å", "log10_prefactor": 13.9}, {"step": "CCHCC* → CHC* + C2*", "times": "2", "rev-vdW-DF2": [-1.31, 0.26, 10.4, 10.8, 11.1], "r²SCAN+rVV10": [-1.62, 0.16, 11.5, 11.7, 11.9], "optB88-vdW": [-1.29, 0.31, 9.8, 10.4, 10.7], "RPBE": [-1.33, 0.33, 9.7, 10.2, 10.6], "bonds_at_the_saddle": "C–C 1.80 Å", "log10_prefactor": 13.1}, {"step": "CHC* → C2* + H*", "times": "2", "rev-vdW-DF2": [-0.15, 1.0, 3.8, 5.5, 6.7], "r²SCAN+rVV10": [-0.28, 1.04, 3.5, 5.2, 6.4], "optB88-vdW": [-0.13, 1.04, 3.5, 5.2, 6.4], "RPBE": [-0.12, 1.08, 3.0, 4.9, 6.1], "bonds_at_the_saddle": "C–H 1.61 Å", "log10_prefactor": 14.3}, {"step": "CH* → C* + H*", "times": "4", "rev-vdW-DF2": [0.11, 1.28, 0.6, 2.8, 4.4], "r²SCAN+rVV10": [0.01, 1.27, 0.7, 2.9, 4.4], "optB88-vdW": [0.17, 1.33, 0.1, 2.3, 4.0], "RPBE": [0.25, 1.32, 0.2, 2.5, 4.1], "bonds_at_the_saddle": "C–H 1.58 Å", "log10_prefactor": 14.1}, {"step": "2 C* → C2*", "times": "2", "rev-vdW-DF2": [-0.17, 1.71, -4.8, -1.7, 0.5], "r²SCAN+rVV10": [-0.07, 1.87, -6.5, -3.1, -0.7], "optB88-vdW": [-0.24, 1.65, -4.1, -1.1, 1.0], "RPBE": [-0.37, 1.5, -2.5, 0.2, 2.2], "bonds_at_the_saddle": "C–C 2.04 Å", "log10_prefactor": 13.4}, {"step": "2 H* → H2*", "times": "6", "rev-vdW-DF2": [1.03, 1.07, 2.5, 4.6, 6.0], "r²SCAN+rVV10": [1.21, 1.23, 0.6, 3.0, 4.8], "optB88-vdW": [1.0, 1.05, 2.8, 4.7, 6.1], "RPBE": [1.01, 1.06, 2.7, 4.7, 6.1], "bonds_at_the_saddle": "H–H 1.05 Å", "log10_prefactor": 14.0}, {"step": "H2* → H2(g)", "times": "6", "rev-vdW-DF2": [0.43, 0.43, 10.3, 11.0, 11.5], "r²SCAN+rVV10": [0.58, 0.58, 8.8, 9.7, 10.4], "optB88-vdW": [0.37, 0.37, 11.0, 11.5, 11.9], "RPBE": [0.25, 0.25, 12.2, 12.6, 12.8], "log10_prefactor": 14.8}, {"step": "W* → W(s)", "reaction_energy_eV": {"rev-vdW-DF2": -1.3, "r²SCAN+rVV10": -1.36, "optB88-vdW": -1.22, "RPBE": -1.2}}]}, {"dose": "NH3", "sum": "3 NH3(g) + 3/2 C2* → 3 HCN(g) + 3 H2(g)", "steps": [{"step": "NH3(g) → NH3*", "times": "3", "rev-vdW-DF2": [-1.21, 0.0, 5.3, 5.2, 5.2], "r²SCAN+rVV10": [-1.33, 0.0, 5.3, 5.2, 5.2], "optB88-vdW": [-1.2, 0.0, 5.3, 5.2, 5.2], "RPBE": [-0.76, 0.0, 5.3, 5.2, 5.2]}, {"step": "C2* → 2 C*", "times": "3/2", "rev-vdW-DF2": [0.17, 1.89, -6.3, -2.8, -0.4], "r²SCAN+rVV10": [0.07, 1.94, -6.9, -3.3, -0.8], "optB88-vdW": [0.24, 1.89, -6.3, -2.8, -0.4], "RPBE": [0.37, 1.86, -6.0, -2.6, -0.2], "bonds_at_the_saddle": "C–C 2.04 Å", "log10_prefactor": 13.8}, {"step": "NH3* + N* → NH2* + NH*", "times": "3", "rev-vdW-DF2": [-0.66, 0.54, 7.7, 8.4, 8.9], "r²SCAN+rVV10": [-0.66, 0.58, 7.2, 8.0, 8.6], "optB88-vdW": [-0.64, 0.56, 7.4, 8.2, 8.7], "RPBE": [-0.48, 0.65, 6.5, 7.4, 8.1], "bonds_at_the_saddle": "N–H 1.23 Å, N–H 1.42 Å", "log10_prefactor": 13.1}, {"step": "NH2* → NH* + H*", "times": "3", "rev-vdW-DF2": [-0.98, 0.58, 9.0, 9.8, 10.3], "r²SCAN+rVV10": [-1.17, 0.51, 9.7, 10.3, 10.8], "optB88-vdW": [-0.92, 0.66, 8.1, 9.0, 9.7], "RPBE": [-0.89, 0.66, 8.2, 9.1, 9.7], "bonds_at_the_saddle": "N–H 1.23 Å", "log10_prefactor": 14.8}, {"step": "NH* → H* + N*", "times": "6", "rev-vdW-DF2": [-0.22, 1.24, 1.7, 3.7, 5.2], "r²SCAN+rVV10": [-0.34, 1.28, 1.3, 3.4, 4.9], "optB88-vdW": [-0.2, 1.29, 1.2, 3.3, 4.8], "RPBE": [-0.24, 1.24, 1.7, 3.7, 5.2], "bonds_at_the_saddle": "N–H 1.36 Å", "log10_prefactor": 14.7}, {"step": "C* + N* → CN*", "times": "3", "rev-vdW-DF2": [0.63, 2.13, -9.4, -5.5, -2.7], "r²SCAN+rVV10": [0.75, 2.32, -11.5, -7.2, -4.2], "optB88-vdW": [0.63, 2.11, -9.2, -5.3, -2.6], "RPBE": [0.54, 2.02, -8.2, -4.5, -1.9], "bonds_at_the_saddle": "C–N 1.85 Å", "log10_prefactor": 13.3}, {"step": "CN* + H* → HCN*", "times": "3", "rev-vdW-DF2": [0.06, 1.25, 0.4, 2.7, 4.3], "r²SCAN+rVV10": [0.16, 1.4, -1.2, 1.3, 3.2], "optB88-vdW": [0.03, 1.25, 0.4, 2.7, 4.3], "RPBE": [0.04, 1.28, 0.0, 2.4, 4.1], "bonds_at_the_saddle": "C–H 1.61 Å", "log10_prefactor": 13.6}, {"step": "HCN* → HCN(g)", "times": "3", "rev-vdW-DF2": [3.62, 3.62, -20.9, -14.3, -9.6], "r²SCAN+rVV10": [4.06, 4.06, -25.6, -18.1, -12.9], "optB88-vdW": [3.44, 3.44, -19.0, -12.7, -8.3], "RPBE": [2.87, 2.87, -12.9, -7.7, -4.0], "log10_prefactor": 17.5}, {"step": "2 H* → H2*", "times": "3", "values": "as above"}, {"step": "H2* → H2(g)", "times": "3", "values": "as above"}]}, {"dose": "H2", "sum": "9 H2(g) + 9/2 C2* → 9/2 C2H4(g)", "steps": [{"step": "H2(g) → H2*", "times": "9", "rev-vdW-DF2": [-0.43, 0.0, 5.8, 5.7, 5.7], "r²SCAN+rVV10": [-0.58, 0.0, 5.8, 5.7, 5.7], "optB88-vdW": [-0.37, 0.0, 5.8, 5.7, 5.7], "RPBE": [-0.25, 0.0, 5.8, 5.7, 5.7]}, {"step": "H2* → 2 H*", "times": "9", "rev-vdW-DF2": [-1.03, 0.04, 13.0, 13.1, 13.0], "r²SCAN+rVV10": [-1.21, 0.02, 13.0, 13.1, 13.1], "optB88-vdW": [-1.0, 0.06, 12.9, 12.9, 12.9], "RPBE": [-1.01, 0.05, 13.0, 13.0, 13.0], "bonds_at_the_saddle": "H–H 1.05 Å", "log10_prefactor": 13.4}, {"step": "C2* + H* → CHC*", "times": "9/2", "rev-vdW-DF2": [0.15, 1.16, 1.2, 3.4, 4.9], "r²SCAN+rVV10": [0.28, 1.31, -0.4, 2.0, 3.7], "optB88-vdW": [0.13, 1.17, 1.1, 3.3, 4.8], "RPBE": [0.12, 1.2, 0.8, 3.0, 4.6], "bonds_at_the_saddle": "C–H 1.61 Å", "log10_prefactor": 13.6}, {"step": "CHC* + H* → C2H2*", "times": "9/2", "rev-vdW-DF2": [0.01, 1.15, 1.4, 3.6, 5.1], "r²SCAN+rVV10": [0.11, 1.32, -0.4, 2.1, 3.8], "optB88-vdW": [-0.02, 1.16, 1.4, 3.5, 5.0], "RPBE": [-0.02, 1.19, 1.0, 3.2, 4.8], "bonds_at_the_saddle": "C–H 1.66 Å", "log10_prefactor": 13.7}, {"step": "C2H2* + H* → CH2CH*", "times": "9/2", "rev-vdW-DF2": [1.31, 1.4, -2.4, 0.3, 2.2], "r²SCAN+rVV10": [1.52, 1.56, -4.1, -1.1, 1.0], "optB88-vdW": [1.26, 1.39, -2.2, 0.4, 2.3], "RPBE": [1.32, 1.41, -2.5, 0.2, 2.1], "bonds_at_the_saddle": "C–H 1.23 Å", "log10_prefactor": 12.6}, {"step": "CH2CH* + H* → C2H4*", "times": "9/2", "rev-vdW-DF2": [0.65, 0.96, 3.0, 4.8, 6.0], "r²SCAN+rVV10": [0.75, 1.08, 1.7, 3.7, 5.2], "optB88-vdW": [0.61, 0.95, 3.1, 4.8, 6.1], "RPBE": [0.62, 0.96, 2.9, 4.7, 6.0], "bonds_at_the_saddle": "C–H 1.65 Å", "log10_prefactor": 13.2}, {"step": "C2H4* → C2H4(g)", "times": "9/2", "rev-vdW-DF2": [1.88, 1.88, -3.1, 0.4, 2.8], "r²SCAN+rVV10": [2.23, 2.23, -6.9, -2.7, 0.2], "optB88-vdW": [1.7, 1.7, -1.3, 1.9, 4.1], "RPBE": [1.05, 1.05, 5.6, 7.6, 9.0], "log10_prefactor": 16.9}]}]}, "competing_reactions": {"fastest_steps_of_each_reactant_and_ligand": {"W(C6H6)2*": [{"step": "W(C6H6)2* → W(cyclo[CCHCHCHCHCH])(C6H6)* + H*", "values": "as above"}, {"step": "W(C6H6)2* → W(C6H6)* + C6H6*", "note": "Its top isn't a converged saddle, but is held where a learned potential's was.", "rev-vdW-DF2": [-4.34, 2.4, 4.0, 5.1], "r²SCAN+rVV10": [-4.84, 0.85, 3.0, 4.5, 5.5], "optB88-vdW": [-4.17, 0.89, 2.6, 4.1, 5.2], "RPBE": [-3.4, 0.77, 3.9, 5.2, 6.2], "log10_prefactor": 12.0}, {"step": "W(C6H6)2* → W(C6H6)2(g)", "rev-vdW-DF2": [1.89, 1.89, -4.3, -0.8, 1.7], "r²SCAN+rVV10": [2.2, 2.2, -7.7, -3.6, -0.7], "optB88-vdW": [1.69, 1.69, -2.2, 1.0, 3.2], "RPBE": [0.03, 0.03, 13.0, 13.1, 13.1], "log10_prefactor": 15.8}], "NH3*": [{"step": "NH3* + N* → NH2* + NH*", "values": "as above"}, {"step": "NH3* → NH2* + H*", "rev-vdW-DF2": [-0.87, 0.86, 4.8, 6.1, 7.0], "r²SCAN+rVV10": [-1.01, 0.85, 4.9, 6.1, 7.0], "optB88-vdW": [-0.84, 0.92, 4.1, 5.5, 6.5], "RPBE": [-0.72, 1.0, 3.3, 4.8, 5.9], "bonds_at_the_saddle": "N–H 1.33 Å", "log10_prefactor": 13.6}, {"step": "NH3* → NH3(g)", "rev-vdW-DF2": [1.21, 1.21, 3.5, 5.5, 6.9], "r²SCAN+rVV10": [1.33, 1.33, 2.2, 4.4, 6.0], "optB88-vdW": [1.2, 1.2, 3.6, 5.6, 7.0], "RPBE": [0.76, 0.76, 8.3, 9.5, 10.3], "log10_prefactor": 16.2}], "H2*": [{"step": "H2* → 2 H*", "values": "as above"}, {"step": "H2* → H2(g)", "values": "as above"}], "C6H6*": [{"step": "C6H6* → cyclo[CCHCHCHCHCH]* + H*", "values": "as above"}, {"step": "C6H6* → CHCHCHCHCHCH*", "rev-vdW-DF2": [-0.45, 0.97, 3.1, 4.8, 6.0], "r²SCAN+rVV10": [-0.64, 0.99, 2.8, 4.6, 5.8], "optB88-vdW": [-0.32, 1.0, 2.7, 4.5, 5.7], "RPBE": [-0.34, 1.0, 2.7, 4.4, 5.7], "bonds_at_the_saddle": "C–C 1.96 Å", "log10_prefactor": 13.3}, {"step": "C6H6* → C6H6(g)", "rev-vdW-DF2": [2.53, 2.53, -10.4, -5.7, -2.4], "r²SCAN+rVV10": [2.95, 2.95, -14.9, -9.3, -5.5], "optB88-vdW": [2.29, 2.29, -7.8, -3.5, -0.6], "RPBE": [0.97, 0.97, 6.2, 8.0, 9.3], "log10_prefactor": 16.6}]}, "the_precursor_alone": {"about": "One dose and purge of the precursor on the clean face at 400 °C, in rev-vdW-DF2's simulation.", "gases_given_off_less_taken_up_per_nm2": {"H2(g)": 7.0, "W(C6H6)2(g)": -1.5, "C6H6(g)": 0.73}, "left_on_each_nm2": {"C2*": 7.0}, "one_of_its_routes": "W(C6H6)2(g) → W(s) + C6H6(g) + 3 H2(g) + 3 C2*", "steps": [{"step": "W(C6H6)2(g) → W(C6H6)2*", "values": "as above"}, {"step": "W(C6H6)2* → W(cyclo[CCHCHCHCHCH])(C6H6)* + H*", "values": "as above"}, {"step": "W(cyclo[CCHCHCHCHCH])(C6H6)* → W(C6H6)* + cyclo[CCHCHCHCHCH]*", "values": "as above"}, {"step": "W(C6H6)* → W* + C6H6*", "values": "as above"}, {"step": "C6H6* → C6H6(g)", "values": "as above"}, {"step": "cyclo[CCHCHCHCHCH]* → CHCHCHCHCCH*", "values": "as above"}, {"step": "CHCHCHCHCCH* → CHCCHCHCCH* + H*", "values": "as above"}, {"step": "CHCCHCHCCH* → CHCCHCHC* + CH*", "values": "as above"}, {"step": "CHCCHCHC* → CCHCHC* + CH*", "values": "as above"}, {"step": "CCHCHC* → CCHCC* + H*", "values": "as above"}, {"step": "CCHCC* → CHC* + C2*", "values": "as above"}, {"step": "CHC* → C2* + H*", "values": "as above"}, {"step": "CH* → C* + H*", "times": "2", "values": "as above"}, {"step": "2 C* → C2*", "values": "as above"}, {"step": "2 H* → H2*", "times": "3", "values": "as above"}, {"step": "H2* → H2(g)", "times": "3", "values": "as above"}, {"step": "W* → W(s)", "values": "as above"}]}, "by_thermodynamics": {"about": "Each reactant's most favourable overall reaction by itself or with the film, whatever its rate, among the calculated solids and this network's gases, by rev-vdW-DF2's free energy at 300 °C.", "W(C6H6)2": {"reaction": "11 W(s) + W(C6H6)2(g) → 12 WC(s) + 6 H2(g)", "electronic energy, and free energy at 200, 300 and 400 °C with each gas at 1 bar, in eV": {"rev-vdW-DF2": [-8.59, -12.39, -12.88, -13.36], "r²SCAN+rVV10": [-8.09, -11.89, -12.38, -12.86], "optB88-vdW": [-8.11, -11.91, -12.4, -12.88], "RPBE": [-4.4, -8.21, -8.69, -9.18]}, "agreement": "The functionals agree on the sign at 300 °C, where they differ by up to 4.19 eV, or 36% of its mean size."}, "NH3": {"reaction": "2 W(s) + NH3(g) → W2N(s) + 3/2 H2(g)", "electronic energy, and free energy at 200, 300 and 400 °C with each gas at 1 bar, in eV": {"rev-vdW-DF2": [0.04, -0.4, -0.43, -0.46], "r²SCAN+rVV10": [0.22, -0.22, -0.25, -0.29], "optB88-vdW": [-0.04, -0.48, -0.51, -0.54], "RPBE": [0.71, 0.27, 0.24, 0.21]}, "agreement": "The functionals disagree on the sign at 300 °C, where they differ by up to 0.75 eV, or 210% of its mean size."}, "H2": "none"}, "decomposition_in_the_gas": {"method": "Single points in Gaussian bases in our DFT code, on PBE0-D3(BJ) structures, for the single steps that a search with the learned potential OrbMol-v2 found likeliest. Saddles have transition-state theory's rates, and bonds that break without one a ceiling, from rejoining at every collision. The rates are for 10 Pa of the vapour in 100 Pa of N2, and are forward ones alone, so less is lost where the products rejoin. Surfaces, chains and routes of several steps aren't counted, and can be far faster. Against 5 measured rates of silanes' and aluminium alkyls' eliminations at high pressure, the rates were off by a mean factor of 18.1 in ωB97M-V, 19.8 in PBE0-D3(BJ) and 86.0 in r²SCAN-D4. As free-energy barriers, in ωB97M-V, 8 differences between them of over 0.2 eV (0.68 on average) were 29% off, and 100% had the right sign. So ωB97M-V missed our pass mark (tenfold, with differences under 50% off and 85% right in sign). No transition metal's rate was checked, nor the slowing at low pressure. These rates aren't in the simulation.", "W(C6H6)2": {"fastest_at_400_°C": "W(C6H6)2 → W(C6H6) + C6H6", "log10 of a ceiling on the calculated channels' forward rate per second at 200, 300 and 400 °C": {"ωB97M-V": [-22.9, -15.5, -10.2], "PBE0-D3(BJ)": [-22.8, -15.4, -10.2], "r²SCAN-D4": [-22.5, -15.1, -10.0], "ωB97M(2)": [-27.0, -18.9, -13.1]}}, "NH3": {"fastest_at_400_°C": "NH3 → NH2 + H", "log10 of a ceiling on the calculated channels' forward rate per second at 200, 300 and 400 °C": {"ωB97M-V": [-38.2, -29.6, -23.6], "PBE0-D3(BJ)": [-36.8, -28.6, -22.7], "r²SCAN-D4": [-36.3, -28.1, -22.3], "ωB97M(2)": [-38.4, -29.8, -23.8], "CCSD(T)": [-37.9, -29.4, -23.5]}}, "H2": {"fastest_at_400_°C": "H2 → 2 H", "log10 of a ceiling on the calculated channels' forward rate per second at 200, 300 and 400 °C": {"ωB97M-V": [-39.8, -31.6, -25.8], "PBE0-D3(BJ)": [-38.0, -30.1, -24.5], "r²SCAN-D4": [-39.4, -31.3, -25.6], "ωB97M(2)": [-39.8, -31.6, -25.8], "CCSD(T)": [-40.2, -31.9, -26.1]}}}}, "simulated_growth": {"about": "Simulated every 25 °C. Growth is the metal's atoms a nm² in the last cycle, and counts from 0.15. It's unlimited, as in chemical vapour deposition, if it's over 30 or if a dose of the precursor by itself still deposits over a quarter as much after 200 to 1,900 s of it, on the shared steps, which lack any traps or routes that this cycle's add. That deposit may then still be changing, by tenfold or more. What one reactant deposits otherwise is named at about that share, and etching is a net loss of the metal. Such rates assume an endless supply of gas. Self-limited growth needn't be saturated, since the cycle may clear the residues that stop a reactant by itself. A window is where growth is self-limited, the metal's share of the deposit is within 9 at.% of the film's, the precursor doesn't go on depositing with its residues, and no foreign solid is named. One is named only if it's favoured at the end of every dose (in unlimited growth, of the precursor's), among the elements and the incomplete set of compounds, nearly all binary, that were calculated. The face also has to hold over one atom a nm² of each of its foreign elements, even if only in whole ligands, so a solid may be favoured within a window too. Of several, the one that gains most for each of its atoms is named, though another may be more stable. All four functionals put every checked deposition from a halide, a carbonyl or RuO4 too far uphill, by about half of its enthalpy's mean size, so a lack of growth, or etching, may be false even where they agree.", "doubt": "The precursor's carbon has no sink in the model's main runs, so any that stays shuts the face, and limits the growth by assumption. A lack of deposition by the precursor alone, or a window's upper end, is therefore no sign that it's stable. In the other limit, if its carbon can also become graphite with no barrier, which may be too easy, the precursor alone first goes on depositing at 200 °C in rev-vdW-DF2. Only bare C atoms and chains become graphite, so any other fragments can jam the face, and delay that by over 100 K. Near or below the simulated amounts of NH* and N*, DFT's layers rebuild the face or react, so their saturation is unsure, and a real face may go on reacting.", "rev-vdW-DF2": {"outcomes": {"50 to 650 °C": "no growth of W, with solid WC favoured"}, "°C": [100, 150, 200, 250, 300, 350, 400], "W in a cycle": [0, 0, 0, 0, 0, 0, 0.0056], "W from the precursor alone, with no sink for its carbon": [0, 0, 0, 0, 0, 0, 0], "W from the precursor alone, if its residues can form solids, and its carbon graphite, with no barrier": [0, 0, 3.9, 260, 720, 500, 290], "C left in broken ligands by its first dose": [8.3, 8.3, 8.3, 15, 14, 14, 14], "at_400_°C_where_the_cycles_give_no_growth": {"left_on_each_nm2": {"N*": 7.8, "C2*": 7.0, "C*": 0.076}, "most_limiting_step": "NH3* + N* → NH2* + NH*, in the dose and purge of NH3. Its barrier on the bare face is 0.54 eV. Made ten times faster both ways, it raises the growth a few cycles later from 0.0056 to 0.021, the most of 23 tried that pile up no residue. Over the last 20 of 200 more cycles the mean growth is 0.021 with that haste, and 0.0056 without."}}, "r²SCAN+rVV10": {"outcomes": {"50 to 650 °C": "no growth of W, with solid WC favoured"}, "°C": [100, 150, 200, 250, 300, 350, 400], "W in a cycle": [0, 0, 0, 0, 0, 0, 0], "W from the precursor alone, with no sink for its carbon": [0, 0, 0, 0.021, 0, 0, 0], "W from the precursor alone, if its residues can form solids, and its carbon graphite, with no barrier": [0, 0, 0.024, 1.6, 90, 140, 100], "C left in broken ligands by its first dose": [8.3, 8.3, 8.3, 12, 13, 14, 14], "at_400_°C_where_the_cycles_give_no_growth": {"left_on_each_nm2": {"N*": 8.8, "C2*": 7.0}, "most_limiting_step": "CH2CH* + H* → C2H4*, in the dose and purge of H2. Its barrier on the bare face is 1.08 eV. Made ten times faster both ways, it raises the growth a few cycles later from 0.0014 to 0.0024, the most of 27 tried that pile up no residue. Over the last 20 of 200 more cycles the mean growth is 0.0025 with that haste, and 0.0014 without."}}, "optB88-vdW": {"outcomes": {"50 to 650 °C": "no growth of W, with solid WC favoured"}, "°C": [100, 150, 200, 250, 300, 350, 400], "W in a cycle": [0, 0, 0, 0, 0, 0, 0.0097], "W from the precursor alone, with no sink for its carbon": [0, 0, 0, 0, 0, 0, 0], "W from the precursor alone, if its residues can form solids, and its carbon graphite, with no barrier": [0, 1.4, 15, 140, 180, 120, 79], "C left in broken ligands by its first dose": [8.3, 14, 14, 14, 13, 13, 13], "at_400_°C_where_the_cycles_give_no_growth": {"left_on_each_nm2": {"N*": 7.8, "C2*": 6.9, "C*": 0.15}, "most_limiting_step": "NH3* + N* → NH2* + NH*, in the dose and purge of NH3. Its barrier on the bare face is 0.56 eV. Made ten times faster both ways, it raises the growth a few cycles later from 0.0097 to 0.049, the most of 25 tried that pile up no residue. Over the last 20 of 200 more cycles the mean growth is 0.049 with that haste, and 0.0097 without."}}, "RPBE": {"outcomes": {"50 to 425 °C": "no growth of W", "450 to 650 °C": "no growth of W, with solid WC favoured"}, "°C": [100, 150, 200, 250, 300, 350, 400], "W in a cycle": [0, 0, 0, 0, 0, 0, 0.0056], "W from the precursor alone, with no sink for its carbon": [0, 0, 0, 0, 0, 0, 0.0057], "W from the precursor alone, if its residues can form solids, and its carbon graphite, with no barrier": [0, 0, 0, 0, 0, 0, 0.0057], "C left in broken ligands by its first dose": [0, 0, 0, 0.0078, 0.019, 0.04, 0.078], "at_400_°C_where_the_cycles_give_no_growth": {"left_on_each_nm2": {"N*": 7.3, "C2*": 2.0, "C*": 0.31, "CN*": 0.23}, "most_limiting_step": "The face is still slowly filling with C, of which the doses remove less than they bring."}}, "rev-vdW-DF2, if every adsorbate crowds every other": {"50 to 200 °C": "no growth of W, with solid WC favoured", "225 to 250 °C": "no growth of W, with solid C favoured", "275 °C": "no growth of W, with solid WC favoured", "300 °C": "no growth of W, with solid C favoured", "325 to 650 °C": "no growth of W, with solid WC favoured"}}, "one_simulated_cycle": {"about": "Cycle 5 of rev-vdW-DF2's simulation at 400 °C, on each nm². Only the largest amounts are given.", "doses": [{"dose": "W(C6H6)2", "gases_given_off_less_taken_up": {"N2(g)": 0.057, "H2(g)": 0.018, "W(C6H6)2(g)": -0.0056, "C6H6(g)": 0.0055}, "left_after_its_purge": {"N*": 7.7, "C2*": 7.0}}, {"dose": "NH3", "gases_given_off_less_taken_up": {"H2(g)": 57, "NH3(g)": -38, "N2(g)": 19, "HCN(g)": 0.029}, "left_after_its_purge": {"N*": 8.2, "C2*": 7.0, "C*": 0.067}}, {"dose": "H2", "gases_given_off_less_taken_up": {"N2(g)": 0.2, "H2(g)": -0.0063}, "left_after_its_purge": {"N*": 7.8, "C2*": 7.0, "C*": 0.076}}]}, "simulated_window_up_to_400_°C": {"rev-vdW-DF2": "none", "r²SCAN+rVV10": "none", "optB88-vdW": "none", "RPBE": "none", "agreement": "No functional has one.", "rev-vdW-DF2, if every adsorbate crowds every other": "none"}}